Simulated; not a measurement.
{"formula": "YCo", "space_group": "Cmcm", "property": "relaxed structure and formation energy", "method": {"name": "r²SCAN", "program": "dft", "known_error": "On magnetic metals in our tests, it missed measured formation enthalpies by 0.08 eV per atom and volumes by 2% on average."}, "notes": ["A learned potential took the relaxation's first steps, and DFT finished it. No distortion of lower symmetry was looked for, except any that an order of spins or orbitals brings, so the crystal may be unstable against one.", "The hull is built from a list of measured and predicted phases of these elements, in the same method. Most of those were relaxed by a learned potential and then loosely by DFT, which in a few left the potential's cell as it was.", "In our tests the cohesive energies of 22 transition metals missed by 0.4 eV per atom on average, and a compound carries its elements' errors in proportion.", "The states at the Fermi level are averaged over about 0.1 eV.", "A real form can lie above another if it is made at high pressure or temperature. DFT can also misrank two forms, as r²SCAN puts rutile above anatase, and hcp Co above bcc.", "r²SCAN puts the magnetic metals Cr, Fe and Co too low in energy beside many of their compounds, so one that has been made can seem unstable, most of all where that element is among its competing phases. In our tests, the formation energies of CoSb, Co₂P, Zr₂Co, HfCo₂, FeGe, FeSi and Cr₃Si lay about 0.1 to 0.2 eV per atom above measured ones, but those of Pt's alloys with Cr or Fe (CrPt₃, FePt, FePt₃ and Fe₃Pt) lay about as far below.", "r²SCAN can give a metal moments that are too large, or that the real one lacks, and can choose the wrong order."], "caution": "Some of these results are doubtful; see the notes after them.", "structure": {"cell": {"a": 4.107, "b": 10.456, "c": 3.894}, "sites": [["Y", "4c", 0, 0.1431, 0.25], ["Co", "4c", 0, 0.4469, 0.25]], "relaxed_in": "r²SCAN", "before_relaxation": {"source": "a calculated one from the Materials Project", "space_group": "Cmcm", "cell": {"a": 4.135, "b": 10.43, "c": 3.847}, "sites": [["Y", "4c", 0, 0.1428, 0.25], ["Co", "4c", 0, 0.4468, 0.25]]}}, "values": {"formation_energy_eV_per_atom": -0.099, "energy_above_hull_meV_per_atom": 17, "cohesive_energy_eV_per_atom": 4.52, "band_gap_eV": 0.0, "states_at_fermi_level_per_eV_per_atom": 0.26, "unenhanced_sommerfeld_coefficient_mJ_per_K2_per_mol_of_atoms": 0.61, "density_g_per_cm3": 5.87, "volume_Å3_per_atom": 20.9, "magnetic_order": "antiferromagnetic", "kind_of_order_is_decided_in_this_method": true, "net_moment_μB_per_formula_unit": 0.0, "dimensions_of_bonding": 3, "is_polar": false, "nearest_neighbours_Å": {"Co–Co": 2.24, "Y–Co": 2.9}, "neighbours": {"Y": "7 Co (2 at 2.90, 4 at 2.98 and 1 at 3.18 Å) and 6 Y (2 at 3.57 and 4 at 3.61 Å)", "Co": "2 Co at 2.24 Å (121° apart) and 7 Y (2 at 2.90, 4 at 2.98 and 1 at 3.18 Å)"}, "lowest_mixture_of_other_formulas": [{"formula": "Y3Co8", "space_group": "Im-3m", "share_of_atoms": 0.688, "formation_energy_eV_per_atom": -0.14, "structure_is_by_analogy": true}, {"formula": "Y", "share_of_atoms": 0.312}], "energy_above_that_mixture_meV_per_atom": -3}, "measured": ["Measured on YCo (amorphous): saturation moment per atom 0.3 μB (film, 4.2 K)."], "notes_on_the_results": {"notes": ["The formation energy is relative to hcp Y (ferromagnetic in r²SCAN, unlike the real metal; the moments lower it by about 40 meV per atom) and ferromagnetic fcc Co (lower in r²SCAN than its usual form).", "The crystal lies 17 meV per atom above another structure of this formula, one from the Materials Project in space group R-3m. That structure has a formation energy of −0.116 eV per atom and 22.9 Å³ per atom, and is listed with 4 atoms in its primitive cell. On its own mesh of k-points, that structure's gap is zero in r²SCAN (a full calculation may find another magnetic order).", "The relaxed crystal is itself among the listed phases, one from the Materials Project, and the Materials Project or the COD lists a sample in its space group.", "In its magnetic order, a distortion strains the crystal by up to 0.6%, which is averaged out in the structure that is given.", "It has no gap, as the valence and conduction bands overlap, by at least 0.57 eV."]}, "run_times": {"relaxation_and_ground_state": ["r²SCAN single point, 7 runs: from 6 s (4 atoms, 576 k-points, light settings) to 94 s (4 atoms, 576 k-points, spin-polarised, light settings) on 4 vCPUs (AMD EPYC), summing to 4.3 min.", "r²SCAN single point, 7 runs (8 atoms, spin-polarised): from 14 s (288 k-points, light settings) to 44 s (560 k-points) on 16 vCPUs, summing to 3.1 min.", "r²SCAN relaxation, 3 runs (spin-polarised): from 33 s (4 atoms, 480 k-points, 8 steps) to 2.6 min (4 atoms, 2,560 k-points, 8 steps) on 16 vCPUs (AMD EPYC), summing to 5.3 min.", "r²SCAN single point with band energies, 3 runs (8 atoms, 560 k-points, spin-polarised): from 52 s (bands at 34 k-points) to 66 s (bands at 381 k-points) on 16 vCPUs (AMD EPYC), summing to 3.0 min.", "Together these used 3.3 vCPU-hours."]}}